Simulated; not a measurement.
{"formula": "Ga2S3", "space_group": "I4_1md", "property": "spin–orbit splittings at the band edges", "method": {"name": "r²SCAN with spin–orbit coupling", "program": "dft", "known_error": "In our tests on 11 semiconductors with no atom heavier than tellurium, r²SCAN's split-off energies were typically 5% under the measured ones (in Carrier and Wei, arXiv:cond-mat/0403409), while its gaps are usually too narrow, and its spin splittings have had only one test against measurement (Sakano et al., arXiv:1205.3005)."}, "notes": ["The bands, and so the gap, were made self-consistent with spin–orbit coupling, with no atom moved.", "The remaining notes are on the crystal's structure and ground state.", "The gap in r²SCAN+rVV10 is typically 20 to 30% too narrow, by our tests."], "caution": "The crystal's structure or ground state is in some doubt; see the notes after the results.", "values": {"r²SCAN_gap_without_the_coupling_eV": 3.15, "r²SCAN_gap_with_the_coupling_eV": 3.13, "valence_top_at": "Γ", "conduction_bottom_at": "Γ", "valence_spin_splitting_meV": 0, "valence_spin_splitting_coefficient_α_eV_Å": "under 0.05", "conduction_spin_splitting_meV": 0, "conduction_spin_splitting_coefficient_α_eV_Å": "under 0.05"}, "measured": ["Measured on Ga2S3 (Cc): band gap 3.2 eV.", "Measured on Ga2S3 (α, monoclinic, Cc): optical gap 3.44 eV.", "Measured on Ga2S3 (α): optical gap 3.42 eV (77 K)."], "structure": {"cell": {"a": 6.737, "c": 10.522}, "sites": [["Ga", "8b", 0, 0.2333, 0], ["S", "4a", 0, 0, 0.6258], ["S", "8b", 0, 0.2493, 0.2165]], "relaxed_in": "r²SCAN+rVV10", "starting_structure": "a calculated one from the Alexandria database"}, "ground_state": {"method": "r²SCAN+rVV10", "program": "dft", "energy_above_hull_meV_per_atom": 31, "magnetic_order": "none"}, "notes_on_the_results": {"notes": ["Without the coupling, the conduction edge at Γ has three levels within 218 meV. With it, the second pair of levels there lies 211 meV higher than the first, and the third 224 meV higher. The closest fit to one threefold level has a split-off energy of 20 meV. That doesn't count as a value, since unrelated levels can fit so small an energy by chance.", "Without the coupling, the valence edge isn't a threefold level that lies clear of the other bands, so it gets no split-off energy.", "Spins at the valence edge: the band's two branches lie within 1 meV of each other. Near Γ they have no splitting that is linear in k, or one with a coefficient under 0.05 eV Å.", "Spins at the conduction edge: the band's two branches lie within 1 meV of each other. Near Γ they have no splitting that is linear in k, or one with a coefficient under 0.05 eV Å. The fit gives about 0.014, which is too small to be resolved here.", "The remaining notes are on the crystal's structure and ground state.", "The crystal lies 31 meV per atom above another structure of this formula, a measured one (COD 8101056) in space group Cc."]}, "run_times": {"this_property": ["r²SCAN single point, 2 runs (10 atoms): 9 s (75 k-points) and 12 s (200 k-points) on 4 vCPUs (AMD EPYC).", "r²SCAN single point with band energies, 2 runs (10 atoms, 75 k-points): 9 s (bands at 8 k-points) and 15 s (bands at 34 k-points) on 4 vCPUs (AMD EPYC).", "r²SCAN+SOC single point with band energies (10 atoms, 75 k-points, with a search for the band edges over many further k-points): 29 s on 16 vCPUs (AMD EPYC).", "Together these used 11 vCPU-minutes."]}}